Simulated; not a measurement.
{"material": "amorphous Si₀.₆Y₀.₄O₁.₈ on monolayer MoSe₂", "family": "amorphous insulators on monolayer channels", "design": {"channel": "MoSe2", "host": "Si", "guest": "Y", "share": 0.4, "nitrogen": 0}, "what": "one periodic stack of amorphous Si₀.₆Y₀.₄O₁.₈ and monolayer MoSe₂, with two interfaces", "formula": "Mo12Y18H8O85Se24Si27", "method": "A stack is periodic, with one perfect trigonal prismatic sheet of 12 formula units between the two faces of a film of the insulator. The film was melted and quenched alone by the learned potential PET-MAD, with every mass set to 25 u, and four hydrogens on each face, which extra anions balance (two H₂O in an oxide). Restraints kept it within 21 Å, the anions apart, and each hydrogen on an anion near its face. That potential, with D3's dispersion, laid the sheet on the film and set the stack's height. Then r²SCAN+rVV10 relaxed its atoms for up to about eight steps at Γ, and r²SCAN at one other k-point lined up the sheet and the film's middle by the potentials at their atoms. The insulator's edges are medians over 6 cells of the glass alone, which PET-MAD quenched and r²SCAN relaxed. They are from PBE0 with 1/ε∞ of exact exchange, in one snapshot of PET-MAD's zero-point and 300 K vibrations. The sheet is cut from the 2H crystal, as r²SCAN+rVV10 relaxes that. Its edges are the free sheet's in HSE06, each moved as spin–orbit coupling moves r²SCAN's. The code is our DFT code, but for the crystal, the spin–orbit shifts and the glass's ε∞, which are VASP's.", "check_against_measurements": {"summary": "This method failed its check, against 20 barriers for holes by photoemission on MoS₂ and WS₂ of one or more layers. A change of insulator was 1.31 eV off (root mean square), where 0.5 was allowed and predicting no change gives 1.28. The values were 1.0 eV off, and the worst, one each of TiO₂ and ZnO, 2.5 eV. Three changes of channel on silica were 0.95 eV off, against 0.57. Six conduction edges by internal photoemission were from 0.4 eV too low to 1.4 eV too high. These figures are from before hydrogen was tethered to the anions in the melt. The channel's gap, which the barrier for electrons subtracts, is unchecked, as are the density, the permittivity and the bonds.", "properties": {}}, "caveats": ["The barriers rest on the dipoles of the film's faces, which the potential and the assumed amount of hydrogen set, and the standard errors leave that out. The potential feels no long-range field, and nothing keeps a film unpolarised. So a stack's barriers are for the film's middle, between faces whose own can differ by 2 eV. An insulator that is grown on a sheet may meet it quite differently, and its screening of the sheet's gap isn't included.", "A stack has a gap if r²SCAN gives it over 0.3 eV at its one k-point. The others are averaged in, and the mean is unsound if they are the majority.", "By our own rule, a cell is partly crystallised if its cations' strongest Bragg peak is over half a perfect crystal's. Glassy ones have 0.15 to 0.4 of it, and some lie between.", "The hybrid's gaps of these glasses can miss those of real films by about 2 eV either way. Silica's is 9.9 eV against a measured 8.9 (Afanas'ev and Stesmans, 2000).", "The quick quench leaves defects in some films, such as molecules of water, or silicon with under four anions."], "this_stack": {"electron_barrier_ev": 2.775, "hole_barrier_ev": 3.035, "r2scan_gap_at_one_k_point_ev": 1.989}, "mean_of_all_stacks": {"electron_barrier_ev": 2.46, "hole_barrier_ev": 3.351, "percent_with_a_gap": 100.0}, "partly_crystallised": false, "strongest_bragg_peak_of_the_cations": 0.254, "closest_pair_across_without_hydrogen": {"atoms": "Se–O", "angstrom": 3.16}, "hydrogens_on_no_anion": 0, "quench_ps": 14.4, "structure_from_learned_potential": {"lattice_angstrom": [[11.46, 0.0, 0.0], [-5.73, 9.924, 0.0], [0.0, 0.0, 26.459]], "sites_fractional": [["Mo", 0.1504, 0.644, 0.0648], ["Se", 0.818, 0.3108, 0.0022], ["Se", 0.8168, 0.3107, 0.1276], ["Mo", 0.315, 0.9747, 0.0645], ["Se", 0.9839, 0.644, 0.0021], ["Se", 0.9841, 0.6443, 0.1273], ["Mo", 0.1517, 0.1438, 0.0651], ["Se", 0.8176, 0.8107, 0.0029], ["Se", 0.8187, 0.8101, 0.128], ["Mo", 0.3182, 0.4761, 0.0648], ["Se", 0.9841, 0.1434, 0.0031], ["Se", 0.9854, 0.1442, 0.1283], ["Mo", 0.4842, 0.8102, 0.0655], ["Se", 0.1505, 0.4761, 0.0027], ["Se", 0.152, 0.4775, 0.1269], ["Mo", 0.4848, 0.3115, 0.0643], ["Se", 0.1508, 0.9777, 0.002], ["Se", 0.1513, 0.9772, 0.1276], ["Mo", 0.652, 0.6437, 0.0654], ["Se", 0.3182, 0.3102, 0.0019], ["Se", 0.3188, 0.3105, 0.1274], ["Mo", 0.818, 0.9769, 0.066], ["Se", 0.4852, 0.6437, 0.0028], ["Se", 0.4838, 0.6425, 0.1274], ["Mo", 0.6528, 0.1432, 0.0647], ["Se", 0.3179, 0.8094, 0.0021], ["Se", 0.3159, 0.8097, 0.1276], ["Mo", 0.8173, 0.4774, 0.0649], ["Se", 0.484, 0.1422, 0.003], ["Se", 0.4837, 0.1418, 0.1251], ["Mo", 0.9851, 0.8114, 0.0649], ["Se", 0.6514, 0.4781, 0.0021], ["Se", 0.6507, 0.4764, 0.1277], ["Mo", 0.9835, 0.3096, 0.0654], ["Se", 0.6517, 0.9759, 0.0027], ["Se", 0.6505, 0.9768, 0.1282], ["O", 0.6732, 0.5316, 0.5774], ["O", 0.5725, 0.3253, 0.9023], ["Si", 0.7017, 0.1788, 0.7554], ["O", 0.8132, 0.5348, 0.46], ["Y", 0.4247, 0.6353, 0.6581], ["O", 0.6396, 0.179, 0.8085], ["O", 0.927, 0.3015, 0.3855], ["O", 0.1765, 0.722, 0.6302], ["O", 0.2214, 0.5163, 0.6239], ["O", 0.6811, 0.81, 0.7571], ["Si", 0.6225, 0.999, 0.4278], ["O", 0.8451, 0.1821, 0.3008], ["O", 0.42, 0.586, 0.3823], ["O", 0.4735, 0.4773, 0.6328], ["Si", 0.6378, 0.5671, 0.6327], ["Si", 0.2557, 0.1431, 0.768], ["O", 0.4234, 0.1086, 0.5348], ["O", 0.2581, 0.2504, 0.5416], ["Y", 0.4697, 0.3129, 0.5723], ["O", 0.1159, 0.9144, 0.5665], ["O", 0.128, 0.1404, 0.7429], ["Si", 0.9786, 0.3755, 0.7114], ["O", 0.2668, 0.0801, 0.2774], ["Si", 0.4706, 0.7438, 0.5431], ["O", 0.173, 0.3129, 0.3426], ["O", 0.5826, 0.3517, 0.7407], ["O", 0.9959, 0.464, 0.5917], ["Y", 0.5916, 0.0399, 0.6312], ["O", 0.9084, 0.7665, 0.5024], ["O", 0.504, 0.2525, 0.235], ["O", 0.4509, 0.7792, 0.2361], ["O", 0.4964, 0.2133, 0.3289], ["O", 0.1388, 0.2795, 0.4679], ["Y", 0.6421, 0.6359, 0.5134], ["O", 0.5922, 0.1422, 0.7088], ["Si", 0.9086, 0.3001, 0.6066], ["Si", 0.423, 0.7301, 0.3883], ["Si", 0.4066, 0.4446, 0.7877], ["O", 0.0977, 0.3928, 0.7491], ["O", 0.9844, 0.4925, 0.2276], ["O", 0.8812, 0.8961, 0.6755], ["Si", 0.431, 0.1329, 0.2767], ["O", 0.0153, 0.0376, 0.5106], ["Y", 0.1868, 0.4066, 0.5478], ["Y", 0.8022, 0.0395, 0.5341], ["O", 0.3548, 0.1234, 0.7278], ["Si", 0.153, 0.9232, 0.2925], ["O", 0.7535, 0.4231, 0.3195], ["O", 0.6276, 0.7228, 0.321], ["O", 0.154, 0.5235, 0.4862], ["O", 0.3813, 0.5144, 0.2884], ["Y", 0.7473, 0.6495, 0.7566], ["Y", 0.2994, 0.8414, 0.7055], ["O", 0.7358, 0.0523, 0.7491], ["Y", 0.2842, 0.8858, 0.5725], ["O", 0.5603, 0.5268, 0.8036], ["O", 0.9596, 0.2779, 0.6635], ["O", 0.3634, 0.7711, 0.5101], ["Y", 0.266, 0.7505, 0.2791], ["O", 0.6671, 0.2769, 0.4964], ["O", 0.0202, 0.9329, 0.3081], ["O", 0.8432, 0.3141, 0.7443], ["Si", 0.8374, 0.1509, 0.3627], ["Y", 0.1979, 0.9169, 0.4192], ["O", 0.4573, 0.007, 0.2696], ["O", 0.6069, 0.0418, 0.5426], ["Si", 0.0866, 0.8621, 0.7972], ["O", 0.9773, 0.7796, 0.4038], ["Si", 0.216, 0.4224, 0.2961], ["O", 0.1619, 0.5275, 0.3143], ["O", 0.1364, 0.8184, 0.2493], ["O", 0.1994, 0.0204, 0.8094], ["O", 0.2769, 0.6838, 0.4151], ["Si", 0.9876, 0.8977, 0.54], ["O", 0.5035, 0.2502, 0.6435], ["Si", 0.6106, 0.3637, 0.3468], ["O", 0.7524, 0.2401, 0.6081], ["Si", 0.5065, 0.2291, 0.703], ["O", 0.3525, 0.2851, 0.7996], ["O", 0.7268, 0.5832, 0.6804], ["Y", 0.9182, 0.0036, 0.7424], ["O", 0.7638, 0.0636, 0.4553], ["Si", 0.2539, 0.508, 0.7541], ["O", 0.6239, 0.3403, 0.4062], ["O", 0.5144, 0.0393, 0.4509], ["Y", 0.8313, 0.8312, 0.3573], ["O", 0.9403, 0.8486, 0.7827], ["O", 0.554, 0.424, 0.4895], ["Y", 0.6142, 0.3562, 0.8243], ["Si", 0.7873, 0.8716, 0.6285], ["O", 0.6697, 0.0592, 0.3689], ["Si", 0.8677, 0.6933, 0.4469], ["O", 0.1288, 0.3272, 0.2501], ["Y", 0.6036, 0.9393, 0.2861], ["O", 0.5281, 0.8599, 0.6931], ["O", 0.751, 0.9872, 0.6179], ["O", 0.2931, 0.6446, 0.7245], ["O", 0.066, 0.7722, 0.8486], ["Si", 0.5535, 0.1189, 0.5072], ["Si", 0.6039, 0.8914, 0.7471], ["Si", 0.1071, 0.5624, 0.6337], ["O", 0.2196, 0.0938, 0.4528], ["O", 0.422, 0.583, 0.5365], ["O", 0.8978, 0.0482, 0.3644], ["Si", 0.5015, 0.5726, 0.3316], ["O", 0.8069, 0.9546, 0.2612], ["O", 0.4497, 0.7889, 0.5981], ["O", 0.1383, 0.8082, 0.7522], ["O", 0.4293, 0.8035, 0.3364], ["Y", 0.9219, 0.4053, 0.2984], ["O", 0.3792, 0.9712, 0.6407], ["O", 0.3652, 0.4675, 0.7288], ["O", 0.6501, 0.7219, 0.6279], ["O", 0.6239, 0.8177, 0.5226], ["O", 0.8097, 0.5421, 0.8101], ["Si", 0.6635, 0.3946, 0.4627], ["O", 0.3075, 0.4996, 0.811], ["Si", 0.2311, 0.6824, 0.4747], ["Si", 0.1683, 0.1649, 0.4919], ["O", 0.9694, 0.2398, 0.5644], ["O", 0.0259, 0.5217, 0.6875], ["O", 0.5514, 0.4671, 0.3417], ["O", 0.8586, 0.8718, 0.5742], ["Y", 0.1376, 0.4062, 0.41], ["O", 0.4892, 0.8904, 0.7852], ["O", 0.1617, 0.7726, 0.4783], ["O", 0.2169, 0.8796, 0.3399], ["O", 0.7381, 0.7063, 0.4298], ["Y", 0.0179, 0.1277, 0.288], ["O", 0.5474, 0.8352, 0.4226], ["H", 0.8021, 0.8859, 0.2388], ["H", 0.4554, 0.6976, 0.2326], ["H", 0.4877, 0.2266, 0.1999], ["H", 0.0313, 0.4614, 0.2062], ["H", 0.5457, 0.2435, 0.9205], ["H", 0.5216, 0.9661, 0.8084], ["H", 0.053, 0.808, 0.8795], ["H", 0.8952, 0.5886, 0.8274]]}, "structure_after_r2scan": {"lattice_angstrom": [[11.46, 0.0, 0.0], [-5.73, 9.924, 0.0], [0.0, 0.0, 26.459]], "sites_fractional": [["Mo", 0.1401, 0.6304, 0.0685], ["Se", 0.8079, 0.297, 0.0062], ["Se", 0.8075, 0.298, 0.1322], ["Mo", 0.3053, 0.9619, 0.0683], ["Se", 0.9735, 0.6306, 0.0056], ["Se", 0.9737, 0.6313, 0.1314], ["Mo", 0.1416, 0.1307, 0.0688], ["Se", 0.8071, 0.7975, 0.0063], ["Se", 0.8078, 0.7965, 0.1322], ["Mo", 0.3078, 0.463, 0.0687], ["Se", 0.9734, 0.1301, 0.0067], ["Se", 0.975, 0.1301, 0.1324], ["Mo", 0.4732, 0.797, 0.0693], ["Se", 0.1402, 0.4626, 0.0061], ["Se", 0.1422, 0.4646, 0.1311], ["Mo", 0.4748, 0.2978, 0.0684], ["Se", 0.1401, 0.9639, 0.0056], ["Se", 0.1407, 0.9638, 0.1317], ["Mo", 0.6413, 0.6303, 0.069], ["Se", 0.3081, 0.2972, 0.0055], ["Se", 0.3081, 0.297, 0.1317], ["Mo", 0.8071, 0.9632, 0.0697], ["Se", 0.4745, 0.6308, 0.0063], ["Se", 0.4741, 0.6296, 0.1315], ["Mo", 0.6422, 0.1302, 0.0691], ["Se", 0.3072, 0.7962, 0.0056], ["Se", 0.305, 0.7967, 0.1315], ["Mo", 0.8073, 0.464, 0.0687], ["Se", 0.4746, 0.1293, 0.0065], ["Se", 0.4729, 0.1275, 0.1301], ["Mo", 0.9741, 0.7976, 0.0687], ["Se", 0.6411, 0.4645, 0.0056], ["Se", 0.6415, 0.4642, 0.1316], ["Mo", 0.9738, 0.2968, 0.0694], ["Se", 0.641, 0.963, 0.0066], ["Se", 0.64, 0.9632, 0.1326], ["O", 0.6803, 0.5369, 0.5784], ["O", 0.5497, 0.304, 0.9005], ["Si", 0.7096, 0.1839, 0.7541], ["O", 0.8182, 0.5414, 0.4578], ["Y", 0.4294, 0.642, 0.6552], ["O", 0.6498, 0.185, 0.8076], ["O", 0.9232, 0.2997, 0.3827], ["O", 0.1843, 0.729, 0.629], ["O", 0.2247, 0.5218, 0.6213], ["O", 0.6854, 0.8126, 0.7561], ["Si", 0.6209, 0.0019, 0.4249], ["O", 0.8457, 0.183, 0.2984], ["O", 0.4184, 0.5879, 0.3821], ["O", 0.4785, 0.4847, 0.632], ["Si", 0.643, 0.5735, 0.6331], ["Si", 0.2597, 0.1434, 0.7679], ["O", 0.4318, 0.1166, 0.5349], ["O", 0.2639, 0.2543, 0.5401], ["Y", 0.4756, 0.3194, 0.5727], ["O", 0.1203, 0.9191, 0.5652], ["O", 0.1333, 0.1399, 0.7414], ["Si", 0.9856, 0.3803, 0.7087], ["O", 0.2749, 0.0857, 0.2751], ["Si", 0.475, 0.7489, 0.5412], ["O", 0.172, 0.3001, 0.3437], ["O", 0.5875, 0.3556, 0.7422], ["O", 0.9974, 0.4734, 0.5903], ["Y", 0.5986, 0.0461, 0.6293], ["O", 0.9148, 0.7741, 0.4991], ["O", 0.5082, 0.2716, 0.2354], ["O", 0.4295, 0.7656, 0.2339], ["O", 0.5003, 0.2196, 0.3281], ["O", 0.1438, 0.2819, 0.4666], ["Y", 0.6536, 0.645, 0.5142], ["O", 0.5992, 0.1481, 0.708], ["Si", 0.9112, 0.3088, 0.6036], ["Si", 0.4175, 0.7312, 0.3853], ["Si", 0.4085, 0.4454, 0.7882], ["O", 0.1052, 0.3941, 0.7452], ["O", 0.0444, 0.5428, 0.2396], ["O", 0.8897, 0.9066, 0.6725], ["Si", 0.4399, 0.1444, 0.2745], ["O", 0.0197, 0.043, 0.51], ["Y", 0.1935, 0.4102, 0.5456], ["Y", 0.808, 0.0452, 0.5303], ["O", 0.362, 0.1242, 0.7291], ["Si", 0.1594, 0.9299, 0.2897], ["O", 0.7598, 0.4257, 0.3197], ["O", 0.6223, 0.7242, 0.3195], ["O", 0.1587, 0.5267, 0.4844], ["O", 0.3769, 0.5083, 0.2896], ["Y", 0.7461, 0.6479, 0.7589], ["Y", 0.3071, 0.848, 0.7042], ["O", 0.7415, 0.0558, 0.7475], ["Y", 0.2902, 0.8924, 0.5715], ["O", 0.5607, 0.5275, 0.806], ["O", 0.965, 0.2856, 0.6598], ["O", 0.3656, 0.7737, 0.5085], ["Y", 0.2393, 0.7266, 0.2754], ["O", 0.6744, 0.2837, 0.4948], ["O", 0.025, 0.9386, 0.3049], ["O", 0.8511, 0.3183, 0.7422], ["Si", 0.8331, 0.1481, 0.3602], ["Y", 0.2023, 0.918, 0.4167], ["O", 0.4755, 0.0263, 0.2653], ["O", 0.6149, 0.0491, 0.5405], ["Si", 0.0902, 0.8629, 0.7958], ["O", 0.9808, 0.7821, 0.4002], ["Si", 0.2137, 0.4151, 0.2999], ["O", 0.1591, 0.5141, 0.3248], ["O", 0.1403, 0.8271, 0.2455], ["O", 0.2016, 0.0208, 0.8095], ["O", 0.2752, 0.6922, 0.4134], ["Si", 0.9924, 0.9018, 0.5381], ["O", 0.506, 0.2571, 0.6446], ["Si", 0.615, 0.3684, 0.3464], ["O", 0.7547, 0.2481, 0.6067], ["Si", 0.5123, 0.2337, 0.7037], ["O", 0.3529, 0.2855, 0.7996], ["O", 0.7278, 0.5893, 0.682], ["Y", 0.9239, 0.005, 0.7411], ["O", 0.7638, 0.0653, 0.4515], ["Si", 0.2603, 0.511, 0.7522], ["O", 0.6256, 0.3448, 0.4059], ["O", 0.5168, 0.0454, 0.4497], ["Y", 0.8304, 0.8322, 0.3532], ["O", 0.9438, 0.8483, 0.7808], ["O", 0.5623, 0.433, 0.4899], ["Y", 0.6152, 0.3548, 0.8262], ["Si", 0.7933, 0.8779, 0.626], ["O", 0.6657, 0.059, 0.3656], ["Si", 0.8721, 0.6995, 0.4439], ["O", 0.1219, 0.3314, 0.2527], ["Y", 0.589, 0.9278, 0.2822], ["O", 0.5354, 0.8651, 0.6912], ["O", 0.7575, 0.9933, 0.6141], ["O", 0.3002, 0.648, 0.7227], ["O", 0.0685, 0.7715, 0.8468], ["Si", 0.5598, 0.1261, 0.5058], ["Si", 0.6097, 0.8954, 0.7454], ["Si", 0.1115, 0.569, 0.6318], ["O", 0.2228, 0.0931, 0.4524], ["O", 0.4275, 0.5882, 0.5369], ["O", 0.8948, 0.0468, 0.3619], ["Si", 0.5002, 0.5732, 0.3317], ["O", 0.8002, 0.9473, 0.2626], ["O", 0.4566, 0.7978, 0.5959], ["O", 0.1455, 0.813, 0.7507], ["O", 0.4163, 0.7955, 0.3323], ["Y", 0.9252, 0.4018, 0.2999], ["O", 0.3866, 0.9782, 0.6395], ["O", 0.3732, 0.4707, 0.7286], ["O", 0.6556, 0.7284, 0.6268], ["O", 0.6275, 0.8226, 0.5196], ["O", 0.8093, 0.5437, 0.8141], ["Si", 0.6687, 0.4015, 0.4619], ["O", 0.3079, 0.5006, 0.81], ["Si", 0.232, 0.6859, 0.4735], ["Si", 0.1734, 0.1676, 0.4907], ["O", 0.971, 0.2488, 0.5608], ["O", 0.0328, 0.5281, 0.6863], ["O", 0.558, 0.4738, 0.3413], ["O", 0.8598, 0.87, 0.5714], ["Y", 0.135, 0.4051, 0.4084], ["O", 0.4936, 0.8935, 0.7831], ["O", 0.1618, 0.7755, 0.4778], ["O", 0.2159, 0.8789, 0.3369], ["O", 0.7423, 0.7129, 0.4275], ["Y", 0.013, 0.1248, 0.2855], ["O", 0.5432, 0.8386, 0.4187], ["H", 0.7947, 0.8795, 0.2395], ["H", 0.4352, 0.6849, 0.2293], ["H", 0.4775, 0.2561, 0.2009], ["H", 0.0692, 0.4952, 0.2155], ["H", 0.4882, 0.2265, 0.9195], ["H", 0.5235, 0.966, 0.8076], ["H", 0.0769, 0.8152, 0.8786], ["H", 0.8941, 0.5935, 0.8318]]}, "definitions": "The barrier for holes is the channel's valence edge less the insulator's, and that for electrons is the insulator's conduction edge less the channel's. By our own rule, the glass's valence edge passes over one filled level for every 20 anions, which in oxides usually puts it 0.2 to 0.7 eV under the highest, and with nitrogen can put it further. Its conduction edge passes over up to as many empty levels that are spread over fewer than ten atoms.", "run_times": ["r²SCAN and HSE06 on the channel in our DFT code, 2 runs (3 to 12 atoms): 10 to 58 s each on 16 vCPUs (AMD EPYC).", "melt, quench and vibrations of the glass with PET-MAD, 6 runs (112 atoms): 1,840 to 2,457 s each on 4 vCPUs (AMD EPYC).", "r²SCAN relaxation of the glass in our DFT code, 6 runs (112 atoms): 93 to 392 s each on 16 vCPUs (AMD EPYC, Intel Xeon).", "levels of the glass in our DFT code, once with HSE06 and twice with dielectric-dependent PBE0, 6 runs (112 atoms): 180 to 493 s each on 16 vCPUs (AMD EPYC, Intel Xeon).", "melt and quench of the film with PET-MAD, 16 runs (138 atoms): 1,823 to 3,095 s each on 4 vCPUs (AMD EPYC).", "relaxation of the sheet on the film with PET-MAD and D3, 16 runs (174 atoms): 323 to 817 s each on 4 vCPUs (AMD EPYC, Intel Xeon).", "r²SCAN+rVV10 relaxation of the stack in our DFT code, 16 runs (174 atoms): 88 to 236 s each on 16 vCPUs (AMD EPYC, Intel Xeon)."]}